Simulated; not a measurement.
{"formula": "Na2YWO4(PO4)", "space_group": "Ibca", "property": "relaxed structure and formation energy", "method": {"name": "r²SCAN", "program": "dft", "known_error": "On oxides and halides in our tests, it missed measured formation enthalpies by 0.07 eV per atom and volumes by 1% on average. Its competing phases and elements may have used any of our builds. Put on one zero, their energies agreed within 0.13 meV per atom in nine of ten, but about one magnetic run in fifty ended in another state."}, "notes": ["A learned potential took the relaxation's first steps, and DFT finished it. No distortion of lower symmetry was looked for, except any that an order of spins or orbitals brings, so the crystal may be unstable against one.", "The values with spin–orbit coupling rest on a further run, with no atom moved. All the others leave it out.", "The hull is built from a list of measured and predicted phases of these elements, in the same method. Most of those were relaxed by a learned potential and then loosely by DFT, which in a few left the potential's cell as it was.", "In our tests the cohesive energies of 22 transition metals missed by 0.4 eV per atom on average, and a compound carries its elements' errors in proportion.", "A label such as O1 counts that element's sites, in the structure's order.", "Our list of phases has no other structure of this formula, so none was compared.", "In a wide-gap oxide of Ti, V, Nb, Ta, Mo or W, the gap in r²SCAN is typically 0 to 15% below the measured edge of absorption, by our tests."], "values": {"formation_energy_eV_per_atom": -2.759, "energy_above_hull_meV_per_atom": 24, "cohesive_energy_eV_per_atom": 5.86, "band_gap_eV": 5.37, "gap_is_direct": false, "least_direct_gap_eV": 5.38, "density_g_per_cm3": 4.23, "volume_Å3_per_atom": 14.41, "magnetic_order": "none", "formation_energy_with_spin_orbit_eV_per_atom": -2.755, "band_gap_with_spin_orbit_eV": 5.35, "least_direct_gap_with_spin_orbit_eV": 5.35, "dimensions_of_bonding": 3, "is_polar": false, "nearest_neighbours_Å": {"P–O": 1.54, "W–O": 1.77, "Na–O": 2.27, "Y–O": 2.27}, "neighbours": {"Na": "6 O (4 at 2.27 to 2.62 and 2 at 2.93 to 3.01 Å) [1 more O at 3.38 Å]", "Y": "8 O at 2.27 to 2.43 Å", "W": "4 O (2 at 1.77 and 2 at 1.79 Å) [WO₄ tetrahedron]", "P": "4 O at 1.54 Å", "O1": "1 W at 1.77 Å and 2 Na at 2.27 and 2.62 Å", "O2": "1 P at 1.54 Å, 2 Y at 2.27 and 2.43 Å and 1 Na at 2.93 Å", "O3": "1 W at 1.79 Å, 1 Y at 2.28 Å and 1 Na at 3.01 Å", "O4": "1 P at 1.54 Å, 2 Na at 2.35 and 2.44 Å and 1 Y at 2.42 Å"}, "shortest_distances_of_other_pairs_Å": {"Na–P": 3.25, "Na–Y": 3.64, "Na–Na": 3.64, "Na–W": 3.67, "Y–W": 3.74, "Y–Y": 3.86}, "lowest_mixture_of_other_formulas": [{"formula": "Na2WO4", "space_group": "Fd-3m", "share_of_atoms": 0.538, "formation_energy_eV_per_atom": -2.339, "structure_is_from": "the Materials Project"}, {"formula": "YPO4", "space_group": "I4_1/amd", "share_of_atoms": 0.462, "formation_energy_eV_per_atom": -3.301, "structure_is_from": "the Materials Project"}], "energy_above_that_mixture_meV_per_atom": 24}, "structure": {"cell": {"a": 6.891, "b": 12.118, "c": 17.95}, "sites": [["Na", "16f", 0.0068, 0.0506, 0.1545], ["Y", "8d", 0.25, 0.3215, 0], ["W", "8e", 0, 0.25, 0.3213], ["P", "8d", 0.25, 0.0686, 0], ["O", "16f", 0.0399, 0.1298, 0.7675], ["O", "16f", 0.075, 0.1476, 0.0071], ["O", "16f", 0.2095, 0.2266, 0.3782], ["O", "16f", 0.2392, 0.0069, 0.5685]], "relaxed_in": "r²SCAN", "before_relaxation": {"source": "a calculated one from the Materials Project", "space_group": "Ibca", "cell": {"a": 6.972, "b": 12.286, "c": 18.378}, "sites": [["Na", "16f", 0.0104, 0.0598, 0.1534], ["Y", "8d", 0.25, 0.3229, 0], ["W", "8e", 0, 0.25, 0.3228], ["P", "8d", 0.25, 0.0696, 0], ["O", "16f", 0.0435, 0.1307, 0.7677], ["O", "16f", 0.0762, 0.1486, 0.008], ["O", "16f", 0.2105, 0.2238, 0.38], ["O", "16f", 0.2354, 0.0059, 0.5675]]}}, "notes_on_the_results": {"notes": ["Through its 6 O, Na shares a face with 1 Y, edges with 1 Na and 1 P, and corners with 2 Na (Na–O–Na 100°), 2 Y, 3 W and 1 P. Through its 8 O, Y shares faces with 2 Na, edges with 2 Y and 2 P, and corners with 4 Na, 2 W and 2 P. Through its 4 O, W shares corners with 6 Na and 2 Y. Through its 4 O, P shares edges with 2 Na and 2 Y, and corners with 2 Na and 2 Y.", "The formation energy is relative to bcc Na, hcp Y (ferromagnetic in r²SCAN, unlike the real metal; the moments lower that metal by about 40 meV per Y atom), bcc W, black P (measured enthalpies usually start from red P or else from white P, which lies higher) and O₂ molecules.", "The relaxed crystal is itself among the listed phases, one from the Materials Project, and the Materials Project or the COD lists a sample in its space group.", "No moments survive from a start with parallel spins.", "The band gap is indirect, from the zone-boundary point k = (0, 0, 1) to Γ. The least direct gap lies at the zone-boundary point k = (0, 0, 1). Here k is in the reciprocal axes of the conventional cell."]}, "run_times": {"relaxation_and_ground_state": ["The learned potential PET-MAD, first guess at the structure, which DFT may not use (52 atoms): 18 s on 4 vCPUs (AMD EPYC).", "r²SCAN single point, 2 runs (52 atoms): 15 s (16 k-points, spin-polarised) and 21 s (72 k-points) on 16 vCPUs (AMD EPYC).", "r²SCAN single point (52 atoms, 12 k-points): 24 s on 4 vCPUs (AMD EPYC).", "r²SCAN relaxation (52 atoms, 16 k-points, 7 steps): 21 s on 16 vCPUs (AMD EPYC).", "r²SCAN single point with band energies, 2 runs (52 atoms, 16 k-points): 10 s (bands at 14 k-points) and 28 s (bands at 36 k-points) on 16 vCPUs (AMD EPYC).", "r²SCAN+SOC single point with band energies (52 atoms, 12 k-points, bands at 7 k-points): 36 s on 16 vCPUs (AMD EPYC).", "Together these used 38 vCPU-minutes."]}}